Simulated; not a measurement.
{"formula": "C14H30N4O10", "space_group": "P-1", "property": "band gap under pressure", "method": {"name": "r²SCAN+rVV10, from cells of slightly less and more volume with the shape and atoms relaxed, at 0 K", "program": "dft", "known_error": "In our tests of r²SCAN on nine mostly stiff crystals without moments, the gap's dE/d ln V was on average 1.0 eV from the measured one and its dE/dP 7 meV per GPa, though a soft crystal's error per GPa can be many times that."}, "notes": ["Its molecules, chains or layers are only weakly bound to one another, so the modulus, and any slope per GPa, is rough.", "The remaining notes are on the crystal's structure and ground state.", "In a crystal of molecules, the gap in r²SCAN+rVV10 was typically 35 to 45% narrower than by G₀W₀ in our tests."], "caution": "Some of these results are doubtful; see the notes after them.", "values": {"gap_slope_with_pressure_meV_per_GPa": -21.2, "gap_slope_with_log_volume_eV": 0.37, "least_direct_gap_slope_with_log_volume_eV": 0.3, "hydrostatic_bulk_modulus_GPa": 17.4}, "structure": {"cell": {"a": 7.88, "b": 7.997, "c": 9.022, "alpha": 116.63, "beta": 94.51, "gamma": 99.46}, "sites": [["C", "2i", 0.0567, 0.0385, 0.3759], ["C", "2i", 0.1064, 0.0811, 0.6584], ["C", "2i", 0.0849, 0.5319, 0.3148], ["C", "2i", 0.1649, 0.1198, 0.5321], ["C", "2i", 0.2061, 0.1726, 0.835], ["C", "2i", 0.2765, 0.8035, 0.0792], ["C", "2i", 0.3437, 0.2402, 0.558], ["H", "2i", -0.0187, 0.4154, 0.3021], ["H", "2i", 0.0456, 0.5832, 0.2271], ["H", "2i", 0.1041, 0.0686, 0.2789], ["H", "2i", 0.1101, 0.6467, 0.4435], ["H", "2i", 0.139, 0.7308, 0.04], ["H", "2i", 0.233, 0.3775, 0.1468], ["H", "2i", 0.2777, 0.3867, 0.3397], ["H", "2i", 0.2952, 0.9402, 0.0769], ["H", "2i", 0.3232, 0.8275, 0.2054], ["H", "2i", 0.3107, 0.8525, 0.737], ["H", "2i", 0.345, 0.5438, 0.9436], ["H", "2i", 0.3567, 0.5717, 0.3063], ["H", "2i", 0.355, 0.6799, 0.8438], ["H", "2i", 0.4252, 0.7159, 0.6261], ["H", "2i", 0.5102, 0.7426, 0.0095], ["O", "2i", 0.1903, 0.3391, 0.9337], ["O", "2i", 0.289, 0.0758, 0.8791], ["O", "2i", 0.3193, 0.7172, 0.6777], ["O", "2i", 0.3802, 0.2763, 0.44], ["O", "2i", 0.4463, 0.2935, 0.6928], ["N", "2i", 0.2468, 0.4612, 0.2761], ["N", "2i", 0.3791, 0.6822, 0.9614]], "relaxed_in": "r²SCAN+rVV10", "starting_structure": "a measured one from the Crystallography Open Database"}, "ground_state": {"method": "r²SCAN+rVV10", "program": "dft", "energy_above_hull_meV_per_atom": 99, "band_gap_eV": 3.5, "magnetic_order": "none"}, "notes_on_the_results": {"notes": ["With 2% less and more volume (steps of 0.02 in ln V), and the shape and atoms relaxed, the pressure changes by +0.37 and −0.32 GPa, which is a bulk modulus of 17.4 GPa. Each 1% of volume changes a by 0.21%, b by 0.65% and c by 0.18%, and the angles too.", "The r²SCAN+rVV10 gap changes by −9 meV when squeezed and by +6 meV when stretched, so dE/d ln V is 0.37 eV and dE/dP is −21.2 meV per GPa.", "The least direct gap changes by −7 meV when squeezed and by +5 meV when stretched, so its dE/d ln V is 0.30 eV and its dE/dP is −17.2 meV per GPa.", "A slope of under 1 eV in the volume is within the method's error, so even its sign is unsure.", "The remaining notes are on the crystal's structure and ground state.", "Its volume ends 5% smaller than in the measured structure from which it began. The calculation leaves out thermal and zero-point expansion."]}, "run_times": {"this_property": ["r²SCAN+rVV10 relaxation in a fixed cell, 11 runs (58 atoms, 96 k-points): from 13 s (1 step) to 2.5 min (8 steps) on 16 vCPUs, summing to 15 min.", "r²SCAN+rVV10 single point with band energies, 3 runs (58 atoms, 3×3×3 k-mesh, bands at 52 k-points): 15 to 27 s each on 16 vCPUs (Intel Xeon), summing to 59 s.", "Together these used 4.2 vCPU-hours."]}}